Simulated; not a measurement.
{"formula": "Ag3ZnF8", "space_group": "Cm", "property": "band gap", "method": {"name": "HSE06, without phonons or spin–orbit coupling", "program": "dft", "known_error": "We have no test on such magnets, and in our tests on 44 magnetic insulators of 3d metals HSE06 missed the measured gap by 0.7 eV on average."}, "notes": ["Whether the gap is direct is judged in the zone of the magnetic cell, which is twice as large as the crystal's primitive cell and folds its bands.", "The remaining notes are on the crystal's structure and ground state.", "r²SCAN can choose the wrong magnetic order, or give one to a crystal that really has none."], "structure": {"cell": {"a": 14.073, "b": 4.165, "c": 7.075, "beta": 108.55}, "sites": [["Ag", "2a", 0, 0, 0], ["Ag", "2a", 0.1055, 0, 0.6001], ["Ag", "2a", 0.3161, 0, 0.0484], ["Zn", "2a", 0.4061, 0, 0.6266], ["F", "2a", 0.0684, 0, 0.3017], ["F", "2a", 0.141, 0, 0.8987], ["F", "2a", 0.2915, 0, 0.7294], ["F", "2a", 0.3327, 0, 0.3495], ["F", "2a", 0.4874, 0, 0.9628], ["F", "2a", 0.5428, 0, 0.5944], ["F", "2a", 0.8284, 0, 0.0483], ["F", "2a", 0.9277, 0, 0.6814]], "relaxed_in": "r²SCAN", "starting_structure": "a calculated one from the Alexandria database"}, "values": {"band_gap_eV": 2.25, "gap_type": "direct", "least_direct_gap_eV": 2.25, "sizes_of_the_largest_moments_within_atomic_spheres_μB": {"Ag": 0.59, "F": 0.13}}, "ground_state": {"method": "r²SCAN", "program": "dft", "energy_above_hull_meV_per_atom": 94, "band_gap_eV": 0.53, "magnetic_order": "antiferromagnetic"}, "run_times": {"this_property": ["HSE06 single point with band energies (24 atoms, 3×3×3 k-mesh, bands at 10 k-points, spin-polarised): 2.2 min on 16 vCPUs (AMD EPYC)."]}}